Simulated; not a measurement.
{"formula": "C14H7ClN4O5", "space_group": "P-1", "property": "effective masses", "method": {"name": "r²SCAN+rVV10 without spin–orbit coupling or phonons, as the bare bands' conductivity masses, averaged over each edge's carriers at 300 K", "program": "The DFT code and BoltzTraP2 26.3.1"}, "notes": ["A carrier's mass is the harmonic mean over directions.", "The distance to the next band is the least at one k-point, among the states within 0.1 eV of the edge.", "A density-of-states mass gives the effective density of states at 300 K, and can lie under the conductivity mass where a band isn't parabolic.", "Values are capped at 50 mₑ. A heavier mass is only rough, and the interpolation's noise can make it far too light.", "Coordinates of k are in the reciprocal axes of the conventional cell.", "The remaining notes are on the crystal's structure and ground state.", "In a crystal of molecules, the gap in r²SCAN+rVV10 was typically 35 to 45% narrower than by G₀W₀ in our tests."], "values": {"electron_mass_mₑ": 9.3, "electron_masses_by_direction_mₑ": {"at 6° from b": 3.7, "at 6° from the normal to the bc plane": 25, "normal to the ab plane": "over 50"}, "electron_density_of_states_mass_mₑ": 9.8, "effective_density_of_conduction_states_at_300_K_per_cm3": 7.8e+20, "conduction_bottom_at": "near k = (0.06, 0.39, −0.28)", "distance_to_the_next_conduction_band_eV": 0.0, "hole_mass_mₑ": 20, "hole_masses_by_direction_mₑ": {"at 3° from [011]": 12, "at 13° from a": 19, "at 24° from the normal to the ac plane": "over 50"}, "hole_density_of_states_mass_mₑ": 11, "effective_density_of_valence_states_at_300_K_per_cm3": 8.6e+20, "valence_top_at": "zone-boundary point k = (0, 0.5, 0.5)", "distance_to_the_next_valence_band_eV": 0.06}, "structure": {"cell": {"a": 7.175, "b": 7.712, "c": 12.772, "alpha": 87.77, "beta": 89.21, "gamma": 66.65}, "sites": [["C", "2i", 0.0649, 0.2608, 0.4692], ["C", "2i", 0.0954, 0.2187, 0.3614], ["C", "2i", 0.101, 0.3527, 0.2871], ["C", "2i", 0.1177, 0.0391, 0.3298], ["C", "2i", 0.1371, 0.3045, 0.1829], ["C", "2i", 0.1537, 0.9924, 0.2265], ["C", "2i", 0.1708, 0.121, 0.15], ["C", "2i", 0.3091, 0.8874, 0.0132], ["C", "2i", 0.3331, 0.0148, 0.8282], ["C", "2i", 0.3334, 0.8703, 0.8976], ["C", "2i", 0.364, 0.9848, 0.7217], ["C", "2i", 0.3666, 0.6936, 0.8593], ["C", "2i", 0.3982, 0.809, 0.6831], ["C", "2i", 0.4002, 0.6646, 0.7535], ["H", "2i", 0.0781, 0.4936, 0.3094], ["H", "2i", 0.1056, 0.9358, 0.3862], ["H", "2i", 0.1688, 0.8545, 0.2035], ["H", "2i", 0.1854, 0.1785, -0.0058], ["H", "2i", 0.3131, 0.1529, 0.8546], ["H", "2i", 0.3598, 0.099, 0.6687], ["H", "2i", 0.371, 0.5784, 0.912], ["O", "2i", 0.0638, 0.617, 0.14], ["O", "2i", 0.2046, 0.4136, 0.0212], ["O", "2i", 0.3274, 0.4009, 0.7488], ["O", "2i", 0.374, 0.7486, 0.0723], ["O", "2i", 0.4109, 0.5985, 0.3383], ["N", "2i", 0.0414, 0.2883, 0.5577], ["N", "2i", 0.1356, 0.4546, 0.1103], ["N", "2i", 0.2103, 0.07, 0.0469], ["N", "2i", 0.4418, 0.4747, 0.7181], ["Cl", "2i", 0.4243, 0.7767, 0.5505]], "relaxed_in": "r²SCAN+rVV10", "starting_structure": "a measured one from the Crystallography Open Database"}, "ground_state": {"method": "r²SCAN+rVV10", "program": "dft", "energy_above_hull_meV_per_atom": 471, "magnetic_order": "none"}, "notes_on_the_results": {"notes": ["Electrons, whose edge lies at a point near k = (0.06, 0.39, −0.28): 3.71 mₑ at 6° from b, 25.0 at 6° from the normal to the bc plane and 70 normal to the ab plane, with a harmonic mean of 9.28. Their density-of-states mass, with all bands and valleys, is 9.85 mₑ. At the edge's own wavevector, the next band lies 0.07 eV higher. Among the states within 0.1 eV of the edge, that vertical distance falls to zero.", "The valence band comes within 0.02 eV of its top at a point near k = (0.06, 0.39, −0.28) too.", "Holes, whose edge lies at the zone-boundary point k = (0, 0.5, 0.5): 11.5 mₑ at 3° from [011], 18.8 at 13° from a and 73 at 24° from the normal to the ac plane, with a harmonic mean of 19.5. Their band comes within 0.02 eV of that edge at a point near k = (0.06, 0.39, −0.28), where the gap counts as direct. Their density-of-states mass, with all bands and valleys, is 10.5 mₑ. At the edge's own wavevector, the next band lies 0.16 eV lower. Among the states within 0.1 eV of the edge, that vertical distance falls to about 0.06 eV.", "The remaining notes are on the crystal's structure and ground state.", "Its volume ends 7% smaller than in the measured structure from which it began. The calculation leaves out thermal and zero-point expansion."], "on_the_method": {"known_error": "We have no test on crystals of molecules or on bands as narrow as its electrons' and holes', whose masses depend strongly on the functional, and whose real carriers often hop as small polarons."}}, "run_times": {"this_property": ["r²SCAN+rVV10 single point with band energies, 6 runs (62 atoms, 18 k-points): from 15 s (bands at 1 k-point) to 2.0 min (bands at 320 k-points) on 16 vCPUs (Intel Xeon), summing to 6.1 min.", "BoltzTraP2, band interpolation and Boltzmann transport (62 atoms, 8 bands, 411 irreducible k-points): 5 s on 4 vCPUs (AMD EPYC).", "Together these used 97 vCPU-minutes."]}}